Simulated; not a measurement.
{"step": "SiCl2N(C(CH3)(NCH(CH3)2))(CH(CH3)2)* → iPr-amd* + SiCl2*", "abbreviations": {"iPr-amd": "N,N'-diisopropylacetamidinate, C8H17N2"}, "face": "NiSi(010)", "about": "Part of a network of reactions for the thermal atomic layer deposition of NiSi on itself. The slab was cut from the crystal at rev-vdW-DF2's lattice (a = 5.156, b = 3.364, c = 5.600 Å), and is 6.7 Å thick, with its lowest 40% of atoms held and Ni and Si outermost. In rev-vdW-DF2 its surface energy is 16% above that of the lowest face that was tried, (111), at chemical potentials midway between those of the film's equilibria with its two neighbouring solids. In rev-vdW-DF2's tests of this slab with Cl, CO and an adatom, a finer k-mesh than the energies' moved an energy of adsorption by up to 0.01 eV (0.9%), a wider cell (where the site was the same) by 0.05 eV (3.9%), and more held layers by 0.03 eV (2.3%), where the percentages are of those energies' mean size. Large adsorbates in the wide cell also shift the top atoms sideways, by up to 0.5 Å, which those tests don't cover. ", "method": "Plane-wave PAW DFT in our DFT code. rev-vdW-DF2 made the structures and vibrations, from starts that learned potentials proposed, and r²SCAN+rVV10, optB88-vdW and RPBE are single points on those structures. optB88-vdW is close kin to rev-vdW-DF2, so their agreement shows little, and RPBE has no dispersion, so it binds large fragments too weakly. A star marks what is adsorbed. Each fragment is alone in its cell on a clean face, where a film that grows is crowded and rough. Energies are electronic, with no zero-point energy unless they say so. The slab is Ni60Si60, with its lowest 48 atoms held, in a cell of 1.73 nm² by 25 Å, with a dipole correction. Its k-mesh is 2×2 shifted for structures and 3×3 shifted for energies, which are extrapolated from a Gaussian smearing of 0.2 eV. Each energy had a search for lower electronic states. rev-vdW-DF2's also tested for a magnet, and the other methods have spin only where it found one. Wavenumbers are with the slab held still, so by the reduced mass the stretch of a bond to one of its atoms is too low, by up to about half where that atom is much the lighter. Reactants and products are each at their lowest found, and apart, from runs that aren't among those timed here. Atoms count as bonded within 1.22 times the sum of their covalent radii plus 0.1 Å, and hollows of different stacking aren't told apart.", "search": "The learned potential PET-MAD began 18 scans and 40 guesses with the bonds half made, and refined the lowest, which it also tried at 24 other places. Another learned potential climbed from 32 copies of the lowest tops. DFT tried 2 of the lowest paths, and a lower one may exist. Moves between sites and conformers are taken to be faster than the step. One calculator jumped between all these structures, which is the likely cause of any warning on its trajectory's energy.", "known_errors": ["Against 15 barriers of small molecules on Ru, Rh, Ir and NiAl, derived from measurements (three are those of functionals that match molecular beams, one of them RPBE), the mean absolute error was 0.41 eV (46% of the mean size) in rev-vdW-DF2, 0.50 (55%) in r²SCAN+rVV10, 0.35 (39%) in optB88-vdW and 0.16 (18%) in RPBE. On average rev-vdW-DF2 put the 7 from the gas 0.56 eV (77%) too low, the 5 splittings on the surface 0.29 eV (31%) too low and the 3 recombinations 0.28 eV (22%) too high. In rev-vdW-DF2, 29 differences between them of over 0.2 eV (0.87 on average) were 58% off, and 86% had the right sign. So rev-vdW-DF2 missed our pass mark (0.2 eV and 25%, with differences under 50% off and 85% right in sign). RPBE met it. Trends between faces are barely tested. No measured case had a halogen, a precursor or a large ligand, or was on Mo or a silicide.", "A random 162 steps were searched again on PET-MAD alone, about three times as hard and from another seed. In rev-vdW-DF2 its top was over 0.1 eV lower (about 14% of a typical barrier) in 24, and that much higher in 11. Only 10 of the lower ones were converged saddles that lead to the products, and those were at most 0.5 eV lower.", "As a test of the program alone, VASP made r²SCAN+rVV10 single points on the same structures for 1099 steps of smaller fragments without spin. Its barriers differed from our DFT code's by a mean 0.004 eV (0.6% of their mean size), and by at most 0.03."], "outcome": "The top is a saddle that was converged on DFT's forces, with a negative curvature along its mode. DFT relaxations from its two sides gave the structures before and after it. Those could stop at 0.05 eV/Å, so either may be a shelf and no true minimum.", "top_above_the_reactants_eV": {"rev-vdW-DF2": 0.52, "r²SCAN+rVV10": 0.64, "optB88-vdW": 0.67}, "reaction_energy_eV": {"rev-vdW-DF2": -0.79, "r²SCAN+rVV10": -0.93, "optB88-vdW": -0.75, "RPBE": -1.36, "range": "0.61 eV, 64% of their mean size (0.18 eV without RPBE)", "signs": "agree"}, "rates": {"about": "By transition-state theory, at kT/h over the highest in free energy of the top and the two sides, with no tunnelling, diffusion or count of equivalent paths. Where two fragments meet, a constant is per site, and is to be multiplied by both coverages. The adsorbate's atoms vibrate harmonically on a rigid slab, with imaginary modes and those under 50 cm⁻¹ raised to that, which understates the entropy of what is loosely bound.", "°C": [200, 300, 400], "forward": {"rev-vdW-DF2_zero_point_change_to_the_top_eV": 0.03, "rev-vdW-DF2_prefactor_over_the_top_at_300_°C_per_s": "1.8e+13", "log10_rate_constant_per_s": {"rev-vdW-DF2": [7.3, 8.4, 9.1], "r²SCAN+rVV10": [6.1, 7.3, 8.2], "optB88-vdW": [5.7, 7.1, 8.0], "RPBE": [13.0, 13.1, 13.1], "range": [7.3, 6.0, 5.1], "range_without_RPBE": [1.6, 1.3, 1.1]}}, "backward": {"rev-vdW-DF2_zero_point_change_to_the_top_eV": 0.0, "rev-vdW-DF2_prefactor_over_the_top_at_300_°C_per_s": "9.1e+11", "log10_rate_constant_per_s": {"rev-vdW-DF2": [-1.9, 0.5, 2.3], "r²SCAN+rVV10": [-4.7, -1.8, 0.3], "optB88-vdW": [-3.1, -0.4, 1.4], "RPBE": [-2.3, 0.2, 2.0], "range": [2.8, 2.3, 2.0], "range_without_RPBE": [2.8, 2.3, 2.0]}}}, "in_rev-vdW-DF2": {"apart": {"SiCl2N(C(CH3)(NCH(CH3)2))(CH(CH3)2)*": "C to 1 Si; N to 1 Si; N to 1 Ni; Si to 2 Ni", "iPr-amd*": "N to 1 Si (×2)", "SiCl2*": "Cl to 1 Ni; Si to 2 Si"}, "along_the_path": {"before": {"eV_against_the_top_on_the_structures_mesh": -0.03, "parting_N17–Si28_Å": 1.96, "bonded": "N to 1 Si; N to 1 Ni; Si to 2 Ni"}, "top": {"eV_against_the_top_on_the_structures_mesh": 0.0, "parting_N17–Si28_Å": 2.12, "bonded": "N to 1 Si; N to 1 Ni; Si to 2 Ni and 1 Si"}, "after": {"eV_against_the_top_on_the_structures_mesh": -0.43, "parting_N17–Si28_Å": 3.13, "bonded": "N to 1 Si; N to 1 Ni; Si to 2 Ni and 2 Si"}}, "at_the_top": {"bonds_to_the_slab_Å": {"N6–Si(s)": [1.87], "N17–Ni(s)": [2.09], "Si28–Ni(s)": [2.35, 2.39], "Si28–Si(s)": [2.73]}, "own_bonds_Å": {"C1–C5": 1.5, "C5–N6": 1.33, "N6–C7": 1.5, "C7–C9": 1.53, "C7–C13": 1.53, "C5–N17": 1.37, "N17–C18": 1.52, "C18–C20": 1.53, "C18–C24": 1.54, "N17–Si28": 2.12, "Si28–Cl29": 2.14, "Si28–Cl30": 2.14}, "bader_charge_e": -0.52, "bader_charges_e": {"C1": 0.02, "C5": 0.97, "N6": -1.38, "C7": 0.3, "C9": 0.01, "C13": 0.02, "N17": -1.19, "C18": 0.29, "C20": 0.01, "C24": 0.02, "Si28": 1.65, "Cl29": -0.73, "Cl30": -0.72}, "work_function_eV": {"clean": 5.02, "with_it": 4.08}, "d_band_centre_of_the_bonded_atoms_when_clean_eV": -1.77, "largest_move_of_a_slab_atom_Å": 0.64, "wavenumbers_cm-1": "24i 45 61 67 78 81 103 120 127 136 146 156 162 167 188 195 198 219 225 243 252 290 306 322 355 394 399 426 431 443 447 509 573 603 696 757 806 860 892 903 910 927 930 978 1012 1017 1089 1112 1117 1128 1139 1154 1273 1280 1284 1323 1340 1349 1353 1367 1375 1387 1405 1416 1421 1425 1430 1441 1444 1446 1459 1462 1492 2847 2912 2920 2926 2943 2955 2982 2991 2992 3006 3009 3017 3026 3034 3055 3071 3134", "structure_Å": "C1 0.00 0.00 4.27; H2 0.98 0.38 4.56; H3 -0.76 0.53 4.85; H4 -0.04 -1.07 4.54; C5 -0.26 0.18 2.80; N6 0.73 0.41 1.95; C7 2.14 0.69 2.38; H8 2.64 0.89 1.42; C9 2.84 -0.55 2.94; H10 3.92 -0.36 3.00; H11 2.49 -0.84 3.94; H12 2.69 -1.42 2.27; C13 2.34 1.98 3.17; H14 1.86 2.82 2.65; H15 1.96 1.96 4.20; H16 3.42 2.18 3.21; N17 -1.55 0.16 2.33; C18 -2.54 -0.77 3.01; H19 -3.44 -0.65 2.38; C20 -2.06 -2.21 2.86; H21 -2.89 -2.90 3.09; H22 -1.23 -2.45 3.54; H23 -1.72 -2.41 1.83; C24 -2.96 -0.50 4.47; H25 -2.33 -1.02 5.19; H26 -3.99 -0.88 4.59; H27 -2.99 0.57 4.71; Si28 -2.14 2.13 1.82; Cl29 -0.96 3.17 3.27; Cl30 -3.97 2.19 2.92; Si(s) 0.36 0.44 0.11; Ni(s) -1.91 0.36 0.28; Si(s) -3.10 3.87 -0.05; Ni(s) -0.74 2.64 -0.05"}}, "notes": ["Whatever has over nine atoms other than H is in a wider cell than the rest. Each energy is taken against its own cell's clean slab.", "In RPBE the top lies below the reactants or the products, so the barrier is only the rise to the higher of those."], "doubts": ["Some of these results are doubtful; see the notes after them."], "notes_on_the_results": {"doubts": ["The top moves distant atoms of the slab by up to 0.45 Å, so its energy may include a change of the face itself."]}, "run_times": ["a search for a fragment's poses with the learned potential PET-MAD (150 atoms): 1,248 s on 16 vCPUs (Intel Xeon).", "a search for a step's saddles with the learned potential PET-MAD (150 atoms): 1,581 s on 16 vCPUs (Intel Xeon).", "rev-vdW-DF2 search for a saddle and its ends in our DFT code, with the learned potential PET-MAD choosing the steps, 2 runs (150 atoms): 759 to 953 s each on 16 vCPUs (AMD EPYC).", "rev-vdW-DF2 relaxation of a slab in our DFT code (120 atoms): 128 s on 16 vCPUs (Intel Xeon).", "rev-vdW-DF2 single point on a slab in our DFT code, with a search for lower electronic states, 3 runs (120 to 150 atoms): 95 to 1,111 s each on 16 vCPUs (Intel Xeon).", "r²SCAN+rVV10 single point on a slab in our DFT code, with a search for lower electronic states, 2 runs (120 to 150 atoms): 434 to 472 s each on 16 vCPUs (Intel Xeon).", "optB88-vdW single point on a slab in our DFT code, with a search for lower electronic states, 2 runs (120 to 150 atoms): 124 to 144 s each on 16 vCPUs (AMD EPYC).", "RPBE single point on a slab in our DFT code, with a search for lower electronic states, 2 runs (120 to 150 atoms): 119 to 299 s each on 16 vCPUs (Intel Xeon).", "searches for saddles and their ends with a learned potential, and not DFT (150 atoms): 37 s on one shared H100.", "rev-vdW-DF2 force constants of an adsorbate by finite differences in our DFT code, 5 runs (150 atoms): 996 to 4,023 s each on 16 vCPUs (AMD EPYC, Intel Xeon)."]}